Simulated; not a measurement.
{"formula": "NdGdZn2As2O2", "space_group": "P4mm", "property": "effective masses", "method": {"name": "r²SCAN without spin–orbit coupling or phonons, as the bare bands' conductivity masses, averaged over each edge's carriers at 300 K", "program": "Our DFT code and BoltzTraP2 26.3.1", "known_error": "We have no test on magnets, whose masses depend strongly on the functional."}, "notes": ["A carrier's mass is the harmonic mean over directions.", "The distance to the next band is the least at one k-point, among the states within 0.1 eV of the edge.", "Spin–orbit coupling on its heavy atoms can change the masses markedly.", "Real 4f levels, which are left out, can lie within the gap, and then take the place of a band edge.", "The moments are held in their order, which a real crystal may have lost at 300 K. Another order, even of nearly the same energy, can halve or double a heavy mass.", "The remaining notes are on the crystal's structure and ground state.", "Nd is calculated as trivalent, with its 4f electrons held in the core, so their moment and levels are left out. Its PAW file is pslibrary's, regenerated with an added f projector that was set by agreement with VASP.", "The gap in r²SCAN is typically 20 to 30% too narrow, by our tests.", "r²SCAN can choose the wrong magnetic order, or give one to a crystal that really has none."], "values": {"electron_mass_mₑ": 0.28, "electron_masses_by_direction_mₑ": {"in the ab plane": 0.21, "along c": 1.1}, "electron_density_of_states_mass_mₑ": 0.34, "effective_density_of_conduction_states_at_300_K_per_cm3": 5e+18, "distance_to_the_next_conduction_band_of_its_spin_eV": 0.16, "hole_mass_mₑ": 0.42, "hole_masses_by_direction_mₑ": {"in the ab plane": 0.3, "along c": 2.0}, "hole_density_of_states_mass_mₑ": 2.1, "effective_density_of_valence_states_at_300_K_per_cm3": 7.6e+19, "distance_to_the_next_valence_band_of_its_spin_eV": 0.0}, "structure": {"cell": {"a": 4.003, "c": 8.984}, "sites": [["Nd", "1a", 0, 0, 0], ["Gd", "1b", 0.5, 0.5, 0.2568], ["Zn", "2c", 0.5, 0, 0.6297], ["As", "1a", 0, 0, 0.4555], ["As", "1b", 0.5, 0.5, 0.8061], ["O", "2c", 0.5, 0, 0.1355]], "relaxed_in": "r²SCAN", "starting_structure": "a calculated one from the Open Quantum Materials Database"}, "ground_state": {"method": "r²SCAN", "program": "our DFT code", "energy_above_hull_meV_per_atom": 1, "magnetic_order_without_the_4f_moments_of_Nd": "antiferromagnetic"}, "notes_on_the_results": {"notes": ["Two bands of one spin meet at the valence top, to within 5 meV.", "The magnetic cell is twice as large as the crystal's primitive cell. That folds the bands, so the next band can be the same one, brought from another wavevector."]}, "run_times": {"this_property": ["Our DFT code, r²SCAN single point with band energies, 6 runs (16 atoms, 150 k-points, spin-polarised): from 13 s (bands at 30 k-points) to 1.8 min (bands at 320 k-points) on 16 vCPUs, summing to 6.4 min.", "Our DFT code, r²SCAN single point with band energies (16 atoms, 150 k-points, bands at 1 k-point, spin-polarised): 82 s on 4 vCPUs (Intel Xeon).", "BoltzTraP2, band interpolation and Boltzmann transport (16 atoms, 12 bands, 630 irreducible k-points): 17 s on 4 vCPUs (AMD EPYC).", "Together these used 1.8 vCPU-hours."]}}